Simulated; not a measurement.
{"formula": "GaAl2Ge", "space_group": "R3m", "property": "orbital make-up of the electronic states", "method": {"name": "r²SCAN, with Löwdin's projections of the states", "program": "our DFT code", "known_error": "In our tests on 61 crystals, our DFT code and VASP agreed within 0.05 eV on a centre and 1 point on a share nine times in ten, but another choice of orbitals often changes a share by 10 to 60% of itself, and typically moves a centre by 0.1 eV, or by 0.3 for an early metal's d and 0.7 for a metal's p."}, "notes": ["Our DFT code projects the states on free atoms' orbitals, made orthogonal by Löwdin's method, and our own script averages over energy, so counts and shares are approximate.", "A shell's centre is the mean energy of the middle 80% of its filled states, over all its element's atoms, and its marks are the means around their 10% and 90% points. Its count includes its share of the bonds, so a formally empty shell has one too.", "Energies are from the Fermi level, and states are counted down to −17 eV. A shell may have gaps between its marks, so its centre is a mean and needn't be a level. Weight in a distant band can pull a mark far out, and the centre too.", "Densities of states are of both spins, and are converged to about 5%, except beside narrow peaks and in dips. Those at the Fermi level are averaged over about 0.1 eV, so beside a steep edge they take in its tail.", "The rest of the states lies in shells that aren't named, such as most elements' outer s, or in no orbital, as between the atoms."], "structure": {"cell": {"a": 4.001, "c": 16.311}, "sites": [["Ga", "3a", 0, 0, 0], ["Al", "3a", 0, 0, 0.4149], ["Al", "3a", 0, 0, 0.5846], ["Ge", "3a", 0, 0, 0.8383]], "relaxed_in": "r²SCAN", "starting_structure": "a calculated one from the Alexandria database"}, "values": {"filled_shells": {"Ga 4s": {"electrons_per_atom": 1.1, "centre_eV": -6.39, "lower_mark_eV": -10.4, "upper_mark_eV": -1.7}, "Ga 4p": {"electrons_per_atom": 2.3, "centre_eV": -3.68, "lower_mark_eV": -8.7, "upper_mark_eV": -0.8}, "Al 3p": {"electrons_per_atom": 1.8, "centre_eV": -4.67, "lower_mark_eV": -10.2, "upper_mark_eV": -1.1}, "Ge 4s": {"electrons_per_atom": 1.4, "centre_eV": -8.41, "lower_mark_eV": -11.3, "upper_mark_eV": -2.8}, "Ge 4p": {"electrons_per_atom": 2.8, "centre_eV": -3.54, "lower_mark_eV": -7.5, "upper_mark_eV": -1.0}}, "states_at_the_fermi_level_per_eV_per_atom": 0.23, "mean_states_per_eV_per_atom_in_ranges_from_the_fermi_level": {"−1.5 to 0 eV": 0.32, "−0.3 to 0 eV": 0.22, "0 to 0.3 eV": 0.27, "0 to 1.5 eV": 0.36}, "shares_at_the_fermi_level_percent": {"Al 3p": 28, "Ga 4p": 26, "Ge 4p": 19, "Ga 4s": 6, "Ge 4s": 3, "the rest": 18}, "states_at_the_fermi_level_per_eV_per_atom_of_its_element": {"Ga 4s": 0.052, "Ga 4p": 0.23, "Al 3p": 0.13, "Ge 4s": 0.027, "Ge 4p": 0.18}}, "ground_state": {"method": "r²SCAN", "program": "our DFT code", "energy_above_hull_meV_per_atom": 112, "magnetic_order": "none"}, "notes_on_the_results": {"notes": ["Within 1.5 eV of the Fermi level the density of states, per eV and atom and averaged over about 0.1 eV, is highest (0.50) at +1.45 eV. Within 1.5 eV of the Fermi level it is lowest (0.21) at −0.35 eV."]}, "run_times": {"this_property": ["Our DFT code, r²SCAN single point with density of states (4 atoms, 11×11×11 k-mesh, 19×19×19 k-mesh for the density of states): 12 s on 16 vCPUs (AMD EPYC)."]}}